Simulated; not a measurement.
{"formula": "Ba3AlF9", "space_group": "Pnma", "property": "refractive index and optical absorption", "method": {"name": "r²SCAN by independent particles, moved to HSE06's gap, without excitons, local fields, phonons or spin–orbit coupling", "program": "dft", "known_error": "In our tests on 54 crystals with direct gaps over 1.2 eV, it missed the refractive index measured below the gap by 3% on average, while Abbe numbers were about a quarter too high, and absorption near the edge was often only half the measured."}, "notes": ["The onsets rest on HSE06's gap, which is too narrow in such halides, and leave out excitons, which lower a real edge and so take back part of that error. In our tests on five, that gap lay from 1.5 eV under the measured edge of absorption to 0.3 above it.", "The remaining notes are on the crystal's structure and ground state.", "The gap of a halide in r²SCAN is typically 25 to 35% too narrow, by our tests."], "structure": {"cell": {"a": 10.072, "b": 5.543, "c": 14.835}, "sites": [["Ba", "4c", 0.053, 0.25, 0.1015], ["Ba", "4c", 0.1699, 0.25, 0.5429], ["Ba", "4c", 0.2653, 0.25, 0.8202], ["Al", "4c", 0.4788, 0.25, 0.1682], ["F", "4c", 0.1381, 0.25, 0.275], ["F", "4c", 0.3281, 0.25, 0.1011], ["F", "4c", 0.3601, 0.25, 0.6523], ["F", "8d", 0.0458, 0.0179, 0.4071], ["F", "8d", 0.0812, 0.5192, 0.7413], ["F", "8d", 0.1491, 0.0032, 0.9567]], "relaxed_in": "r²SCAN", "starting_structure": "a measured one from the Crystallography Open Database"}, "values": {"refractive_index_at_long_wavelengths": 1.5, "electronic_permittivity": 2.26, "refractive_index_at_589_nm": 1.51, "refractive_index_at_589_nm_by_polarisation": {"along a": 1.51, "along b": 1.5, "along c": 1.52}, "birefringence_at_long_wavelengths": 0.011, "birefringence_at_589_nm": 0.012, "abbe_number": 99, "onset_of_direct_absorption_at_1_per_μm_eV": 9.35, "onset_above_band_gap_eV": 0.4, "onset_of_direct_absorption_at_10_per_μm_eV": 10.15, "direct_absorption_at_589_nm_per_μm": 0, "efficiency_of_an_ideal_solar_cell_0.5_μm_thick_by_direct_absorption_percent": 0.0}, "ground_state": {"method": "r²SCAN", "program": "dft", "energy_above_hull_meV_per_atom": 8, "magnetic_order": "none"}, "notes_on_the_results": {"notes": ["Every transition is moved up by 1.28 eV, which makes the least direct gap 8.95 eV, as in HSE06. That is also its band gap.", "The transition across r²SCAN's least direct gap, at Γ, is weak: its Kane energy 2|p|²/m is 0.69 eV, as a mean over polarisations (0.00 along a, 2.1 along b and 0.00 along c). That is summed over the 2 transitions within about 0.03 eV of the lowest. The first transition at that point whose mean Kane energy is 1 eV or more lies 0.39 eV higher.", "Direct absorption that is under 1 per μm, but can still matter in a thick piece, begins at the least direct gap of 8.95 eV.", "Some polarisation reaches 1 per μm at 9.03 eV, and at 9.39 eV all of them do, a spread of 0.36 eV. By axis, it is first reached at 9.38 eV along a, 9.03 eV along b and 9.39 eV along c.", "Up to 16 eV, the mean ε₂, smoothed, has a peak of 3.0 at 11.7 eV."]}, "run_times": {"this_property": ["HSE06 single point with band energies (52 atoms, 8 k-points, bands at 4 k-points): 57 s on 32 vCPUs (AMD EPYC).", "r²SCAN single point with independent-particle optics, 2 runs (52 atoms, 30 k-points): 50 s (1 k-point for the optics, 195 empty bands) and 20 min (267 empty bands) on 16 vCPUs (AMD EPYC).", "Together these used 6.0 vCPU-hours."]}}